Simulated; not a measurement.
{"formula": "Ga2AlAsTe3", "space_group": "Cm", "property": "Seebeck coefficient against doping and temperature", "of": {"carriers": "electrons"}, "method": {"name": "Boltzmann equation at a constant relaxation time, on HSE06's bands with spin–orbit coupling, as our own script fitted them to its levels and r²SCAN's", "program": "The DFT code and BoltzTraP2 26.3.1", "known_error": "In our tests on 16 doped crystals with gaps under 1 eV in r²SCAN, it missed 66 measured coefficients by 20 μV/K in the median, and nine in ten by under 70."}, "notes": ["BoltzTraP2 interpolated the bands from 543 k-points that symmetry leaves distinct, and misses further points near the edges by about 1 meV.", "Each mass is that of one parabolic band with as many electrons and the same conductivity or Seebeck coefficient. Those are of the electrons alone, and count the undoped crystal's own among them.", "The values without an axis are for grains of all orientations side by side. In so low a symmetry the axes are the conductivity's principal ones, which are found anew at each doping and temperature.", "While one sign of carrier conducts, the coefficient depends on how the relaxation time changes with energy, and not on its length. The second set of values has scattering in proportion to the density of states, which in doped crystals missed measurements by more, nearly always falling short, and sometimes had the wrong sign.", "Doping only moves the Fermi level in the static crystal's bands, which is crude at 10²¹ per cm³. Phonon drag and polarons are left out, and whether the crystal can be so doped or so heated isn't calculated."], "caution": "Some of these results are doubtful; see the notes after them.", "structure": {"cell": {"a": 13.682, "b": 4.105, "c": 7.17, "beta": 99.07}, "sites": [["Ga", "2a", 0, 0, 0], ["Ga", "2a", 0.2523, 0, 0.7583], ["Al", "2a", 0.4989, 0, 0.5317], ["As", "2a", 0.0681, 0, 0.7024], ["Te", "2a", 0.311, 0, 0.4396], ["Te", "2a", 0.5772, 0, 0.2088], ["Te", "2a", 0.8075, 0, 0.9878]], "relaxed_in": "r²SCAN+rVV10", "starting_structure": "a calculated one, made by putting other elements into a structure from the Materials Project or the Crystallography Open Database and relaxing it with the learned potential PET-OMat"}, "values": {"net_doping_per_cm3": [1e+18, 1e+19, 1e+20, 1e+21], "seebeck_coefficient_microvolt_per_K": {"300 K": [-405, -229, -99, -31], "600 K": [-540, -346, -176, -62], "900 K": [-424, -413, -232, -93]}, "seebeck_coefficient_with_scattering_by_density_of_states_microvolt_per_K": {"300 K": [-261, -106, -39, -15], "600 K": [-410, -224, -87, -24], "900 K": [-385, -300, -135, -36]}, "seebeck_coefficient_by_axis_microvolt_per_K": {"best conducting": {"300 K": [-413, -234, -101, -30], "600 K": [-544, -350, -178, -59], "900 K": [-534, -417, -233, -88]}, "second": {"300 K": [-397, -226, -109, -35], "600 K": [-548, -357, -189, -69], "900 K": [-258, -423, -246, -100]}, "third": {"300 K": [-399, -221, -83, -23], "600 K": [-516, -321, -147, -54], "900 K": [-527, -385, -201, -88]}}, "conductivity_over_relaxation_time_1e18_per_ohm_m_s": {"300 K": [0.12, 1.2, 9.8, 64], "600 K": [0.1, 0.98, 8.9, 63], "900 K": [0.13, 0.86, 8.0, 60]}, "conductivity_over_relaxation_time_by_axis_1e18_per_ohm_m_s": {"best conducting": {"300 K": [0.17, 1.6, 14, 96], "600 K": [0.14, 1.4, 13, 93], "900 K": [0.18, 1.2, 12, 88]}, "second": {"300 K": [0.11, 1.0, 9.0, 74], "600 K": [0.094, 0.92, 8.7, 73], "900 K": [0.16, 0.86, 8.2, 70]}, "third": {"300 K": [0.087, 0.81, 6.1, 22], "600 K": [0.062, 0.61, 5.0, 23], "900 K": [0.066, 0.46, 4.1, 23]}}, "undoped_seebeck_coefficient_microvolt_per_K": {"600 K": -249, "900 K": -193}, "undoped_seebeck_coefficient_with_scattering_by_density_of_states_microvolt_per_K": {"600 K": -422, "900 K": -265}, "undoped_seebeck_coefficient_by_axis_microvolt_per_K": {"best conducting": {"600 K": 146, "900 K": 90}, "second": {"600 K": -580, "900 K": -461}, "third": {"600 K": -710, "900 K": -520}}, "undoped_conductivity_over_relaxation_time_1e18_per_ohm_m_s": {"600 K": 0.004, "900 K": 0.093}, "undoped_conductivity_over_relaxation_time_by_axis_1e18_per_ohm_m_s": {"best conducting": {"600 K": 0.0058, "900 K": 0.14}, "second": {"600 K": 0.0045, "900 K": 0.1}, "third": {"600 K": 0.0018, "900 K": 0.036}}, "undoped_carriers_of_each_sign_per_cm3": {"600 K": 2.6e+16, "900 K": 7.1e+17}, "fermi_level_above_the_conduction_band_bottom_eV": {"300 K": [-0.04, 0.03, 0.13, 0.38], "600 K": [-0.17, -0.04, 0.1, 0.37], "900 K": [-0.3, -0.14, 0.05, 0.35]}, "conductivity_mass_in_electron_masses": {"300 K": [0.23, 0.24, 0.29, 0.44], "600 K": [0.28, 0.29, 0.32, 0.45], "900 K": [0.33, 0.33, 0.35, 0.47]}, "seebeck_mass_in_electron_masses": {"300 K": [0.5, 0.57, 0.77, 1.0], "600 K": [0.72, 0.74, 0.84, 1.1], "900 K": [0.85, 0.85, 0.91, 1.1]}, "highest_power_factor_over_relaxation_time_1e10_W_per_m_K2_s": {"300 K": 9.7, "600 K": 30, "900 K": 55}, "doping_at_that_power_factor_per_cm3": {"300 K": 1e+20, "600 K": 3e+20, "900 K": 5e+20}, "seebeck_coefficient_at_that_power_factor_microvolt_per_K": {"300 K": -87, "600 K": -120, "900 K": -131}, "with_a_coefficient_of_at_least_100_microvolt_per_K": {"highest_power_factor_over_relaxation_time_1e10_W_per_m_K2_s": {"300 K": 9.7}, "doping_at_that_power_factor_per_cm3": {"300 K": 1e+20}, "seebeck_coefficient_at_that_power_factor_microvolt_per_K": {"300 K": -101}}, "gap_of_these_bands_eV": 0.75}, "ground_state": {"method": "r²SCAN+rVV10", "program": "dft", "energy_above_hull_meV_per_atom": 23, "magnetic_order": "none"}, "notes_on_the_results": {"notes": ["The bands are r²SCAN's, corrected by a fit to HSE06's own levels at 55 k-points. Near the edges the fit misses a point that is left out of it by about 2 meV, on average.", "The bands have a gap of 0.75 eV, against a gap of 0.42 eV in r²SCAN with spin–orbit coupling. HSE06 was made self-consistent on a thin k-mesh, which can widen a narrow gap by about 0.05 eV.", "Within 0.3 eV of their bottom, the conduction bands have minima at Γ (one valley), at the zone-boundary point k = (0.5, 0.5, −0.5) (2 valleys, 0.04 eV higher) and at the zone-boundary point k = (1, 0, 0) (one valley, 0.10 eV higher). Here k is in the reciprocal axes of the conventional cell. Valleys with a barrier of under 15 meV between them count as one.", "The undoped crystal's own electrons and holes change the coefficient by 10 μV/K or more up to 10¹⁸ per cm³ at 900 K, and the second set's often at heavier doping and lower temperature too. Those values hang on the gap, and on giving electrons and holes the same relaxation time.", "The undoped values hang on the gap, and the coefficient above all on the assumption that electrons and holes have the same relaxation time. At 600 K they hold only for a perfect crystal, since a real one's defects can outnumber so few carriers. At 300 K the gap is too wide for the sums to give them.", "The highest power factor is sought among the dopings of 10¹⁷ to 10²¹ per cm³ that give the coefficient the carriers' own sign, and leave the Fermi level within 0.5 eV of the gap. At 300 K its coefficient is under 100 μV/K in size, so the carriers' own conduction of heat would leave a poor thermoelectric.", "The remaining notes are on the crystal's structure and ground state.", "In r²SCAN+rVV10, a gap as narrow as this crystal's is often half the real one, or less."]}, "run_times": {"this_property": ["r²SCAN single point, 2 runs (7 atoms): 10 s (60 k-points) and 20 s (192 k-points) on 4 vCPUs (Intel Xeon 6975P-C).", "r²SCAN single point with band energies, 2 runs (7 atoms, 128 k-points): 17 s (bands at 38 k-points) and 35 s (bands at 180 k-points) on 4 vCPUs.", "r²SCAN+SOC single point with band energies, 8 runs (7 atoms, 96 k-points): from 8 s (bands at 7 k-points) to 46 s (bands at 87 k-points) on 16 vCPUs, summing to 4.1 min.", "Gaussian-process model of a hybrid's correction to the bands, 3 runs: 2 to 4 s each on 4 vCPUs (Intel Xeon), summing to 9 s.", "HSE06+SOC single point with band energies, 2 runs (7 atoms, 16 k-points, light settings): 3.6 min (bands at 28 k-points) and 3.8 min (bands at 20 k-points) on 16 vCPUs (Intel Xeon).", "BoltzTraP2, band interpolation and Boltzmann transport (7 atoms, 12 bands, 543 irreducible k-points): 26 s on 4 vCPUs (Intel Xeon).", "BoltzTraP2, band interpolation and search for valleys (7 atoms, 12 bands, 543 irreducible k-points): 22 s on 4 vCPUs (Intel Xeon).", "Together these used 3.2 vCPU-hours."]}}